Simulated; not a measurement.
{"formula": "BeGeP2", "space_group": "I-42d", "property": "Pockels effect", "method": {"name": "r²SCAN perturbation theory for χ⁽²⁾, the Raman tensors, the Born charges and the vibrations at Γ, in a clamped cell at 0 K and at low optical frequency", "program": "The DFT code, with our own scripts for combining those by Veithen, Gonze and Ghosez's formula", "known_error": "In our tests on three crystals whose gaps in r²SCAN are under 1.5 eV, CdSe's r was 0.9 times the measured one, GaAs's 1.4 times, and CuCl's had the wrong sign."}, "notes": ["r is in Voigt's notation, with x, y and z along a, b and c. Symmetry gives the entries that aren't listed, and all change sign in the inverted crystal.", "Each largest value is over all polarisations of the light and directions of the field. The field's sense, which isn't given, is the one that makes r positive, and its parts' signs follow that.", "A field E changes the refractive index n by −n³rE/2.", "The remaining notes are on the crystal's structure and ground state.", "The gap in r²SCAN is typically 20 to 30% too narrow, by our tests."], "values": {"largest_r_pm_per_V": 1.2, "largest_n3r_pm_per_V": 35.4, "largest_n3r_over_the_permittivity_along_the_field_pm_per_V": 3.29, "of_the_largest_r": {"light_polarised": "at θ = 58° from z and φ = 45° from x", "field": "at θ = 49° from z and φ = 45° from x", "electrons_part_pm_per_V": 1.51, "ions_part_pm_per_V": -0.32, "clamped_permittivity_along_the_field": 10.8, "vibrations_that_give_most": [{"frequency_cm-1": 579, "part_pm_per_V": -0.24, "kinetic_energy": "80% on Be and 20% on P"}, {"frequency_cm-1": 231, "part_pm_per_V": 0.21, "kinetic_energy": "70% on P, 16% on Ge and 14% on Be"}, {"frequency_cm-1": 212, "part_pm_per_V": 0.2, "kinetic_energy": "51% on P, 31% on Ge and 18% on Be"}]}, "r_pm_per_V": {"r63": -1.09, "r41": -1.0}, "electrons_parts_pm_per_V": {"r63": -1.31, "r41": -1.32}, "ions_parts_pm_per_V": {"r63": 0.22, "r41": 0.32}, "refractive_indices_for_light_polarised": {"across c": 3.096, "along c": 3.088}}, "structure": {"cell": {"a": 5.185, "c": 10.398}, "sites": [["Be", "4a", 0, 0, 0], ["Ge", "4b", 0, 0, 0.5], ["P", "8d", 0.2245, 0.25, 0.125]], "relaxed_in": "r²SCAN", "starting_structure": "a calculated one from the Materials Project"}, "ground_state": {"method": "r²SCAN", "program": "dft", "energy_above_hull_meV_per_atom": 0, "magnetic_order": "none"}, "notes_on_the_results": {"notes": ["The electrons' response keeps r²SCAN's own gap, which is about 1.2 eV on its k-mesh, though a mesh can miss the band edges. The cell is clamped, as above its acoustic resonances, so the part that a piezoelectric strain adds is left out.", "The product n³r is largest for about the same light and field as r.", "The ratio of n³r to the clamped permittivity along the field is largest for about the same light and field as r."]}, "run_times": {"this_property": ["r²SCAN DFPT Raman tensors and χ⁽²⁾ with their ground state (8 atoms, 5×5×5 k-mesh, 1,200-point k-mesh for the field's response in a reduced basis): 18 min on 16 vCPUs (AMD EPYC).", "r²SCAN DFPT Γ-point phonons, permittivity and Born charges with their ground state (8 atoms, 147 k-points, 256-point k-mesh for the field's response in a reduced basis): 1.8 min on 16 vCPUs (AMD EPYC).", "Together these used 5.4 vCPU-hours."]}}